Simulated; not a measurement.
{"formula": "CrGeOS", "space_group": "Amm2", "property": "electric field gradients and quadrupole couplings", "method": {"name": "r²SCAN+rVV10", "program": "dft", "known_error": "In our tests on 74 crystals, none a known magnet or with a U, 83 quadrupole couplings lay typically 10% from the measured ones, but small ones can be far off, and in four salts with nearly degenerate d orbitals Fe's Mössbauer splittings were mostly 1.6 to 3 times too large."}, "notes": ["The gradients are for atoms at rest. Vzz is the tensor's principal value of largest size. A coupling is the size of eQVzz/h, for the isotope's tabulated quadrupole moment Q (Stone, IAEA, INDC(NDS)-0833, 2021).", "The gradients are those of the magnetic state, whose order, uneven filling of the orbitals or slight distortion can give a site a gradient or an asymmetry that the structure's symmetry forbids. Where it makes a site's atoms differ, the largest is given. An NQR line leaves out the hyperfine field of that order, which would split it.", "The remaining notes are on the crystal's structure and ground state.", "Without a U, r²SCAN+rVV10 can turn an insulating sulfide or selenide with moments into a metal, as r²SCAN did GaV₄S₈ in our tests, though most such metals had no gap in HSE06 either.", "r²SCAN+rVV10 can give a metal moments that are too large, or that the real one lacks, and can choose the wrong order."], "caution": "Some of these results are doubtful; see the notes after them.", "structure": {"cell": {"a": 2.946, "b": 3.163, "c": 12.816}, "sites": [["Cr", "2a", 0, 0, 0], ["Ge", "2b", 0.5, 0, 0.2891], ["O", "2b", 0.5, 0, 0.8886], ["S", "2b", 0.5, 0, 0.5878]], "relaxed_in": "r²SCAN+rVV10", "starting_structure": "a calculated one from the Alexandria database"}, "values": {"sites": {"Cr": {"Vzz_1e21_V_per_m2": -2.99, "asymmetry": 0.01, "isotope": "53Cr", "quadrupole_coupling_size_MHz": 10.8, "highest_NQR_line_MHz": 5.42}, "Ge": {"Vzz_1e21_V_per_m2": -14.5, "asymmetry": 0.24, "isotope": "73Ge", "quadrupole_coupling_size_MHz": 68.5, "highest_NQR_line_MHz": 11.4}, "O": {"Vzz_1e21_V_per_m2": -3.89, "asymmetry": 0.14, "Vzz_axis": "along a", "isotope": "17O", "quadrupole_coupling_size_MHz": 2.41, "highest_NQR_line_MHz": 0.719}, "S": {"Vzz_1e21_V_per_m2": -2.25, "asymmetry": 0.97, "isotope": "33S", "quadrupole_coupling_size_MHz": 3.78, "highest_NQR_line_MHz": 2.17}}}, "ground_state": {"method": "r²SCAN+rVV10", "program": "dft", "energy_above_hull_meV_per_atom": 459, "magnetic_order": "antiferromagnetic"}, "notes_on_the_results": {"notes": ["By Löwdin's projections, O's p orbital along the axis of Vzz holds 1.74 electrons, and the two across it 1.61 each on average. These counts move charge from anions to cations, so they compare only between sites with like neighbours, and to about 0.03 electron. In our tests an imbalance of under 0.2 electron followed the gradient poorly.", "At Cr, Ge and S, a coarser mesh of k-points may change the gradient by up to a quarter, or by 0.04 × 10²¹ V/m² where it is small.", "Where the asymmetry is near 1, Vzz's sign and axis say little.", "The remaining notes are on the crystal's structure and ground state.", "Another structure of this formula, one from Alexandria in space group Cm, lies 72 meV per atom below the crystal."]}, "run_times": {"this_property": ["r²SCAN+rVV10 single point with electric field gradients, 2 runs (8 atoms, spin-polarised): 56 s (3,528 k-points) and 64 s (1,792 k-points) on 16 vCPUs.", "r²SCAN+rVV10 single point (8 atoms, 845 k-points, spin-polarised): 25 s on 16 vCPUs (AMD EPYC).", "Together these used 39 vCPU-minutes."]}}